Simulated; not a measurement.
{"formula": "KCuO", "space_group": "I4/mmm", "property": "Pockels effect", "method": {"name": "the symmetry of the structure as r²SCAN relaxed it, within 0.03 Å", "program": "dft", "known_error": "It is exact for that structure, but the relaxation can lose a weak distortion, and can't find one that the starting structure's symmetry forbids."}, "notes": ["The remaining notes are on the crystal's structure and ground state.", "r²SCAN puts Cu's and Ag's filled d levels too high, so such a compound's gap is typically 0.8 to 1.5 eV too narrow, and can close."], "structure": {"cell": {"a": 9.247, "c": 5.486}, "sites": [["K", "8i", 0.3105, 0, 0], ["Cu", "8h", 0.3608, 0.3608, 0], ["O", "8j", 0.2218, 0.5, 0]], "relaxed_in": "r²SCAN", "starting_structure": "a calculated one from the Materials Project"}, "values": {"largest_r_pm_per_V": 0.0, "largest_n3r_pm_per_V": 0.0, "largest_n3r_over_the_permittivity_along_the_field_pm_per_V": 0.0}, "ground_state": {"method": "r²SCAN", "program": "dft", "energy_above_hull_meV_per_atom": 0, "magnetic_order": "none"}, "notes_on_the_results": {"notes": ["It is zero, since the crystal has an inversion centre.", "The remaining notes are on the crystal's structure and ground state.", "The crystal's relaxation began in space group I-4m2 with 12 atoms in the primitive cell, and ended within 0.03 Å of the higher symmetry of space group I4/mmm."]}}